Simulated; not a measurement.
{"formula": "Na2SrAg2Sb2", "space_group": "R-3m", "property": "refractive index and optical absorption", "method": {"name": "r²SCAN+rVV10 by independent particles, moved to HSE06's gap, without excitons, local fields, phonons or spin–orbit coupling", "program": "dft", "known_error": "In our tests on 54 crystals with direct gaps over 1.2 eV, it missed the refractive index measured below the gap by 3% on average, while Abbe numbers were about a quarter too high, and absorption near the edge was often only half the measured."}, "notes": ["If p, d or f levels of Sb form a band edge, spin–orbit coupling mixes them, which can shrink the spread between polarisations.", "The onsets share the error of HSE06's gap. In our tests on 80 compounds of Cu or Ag, HSE06 missed the measured gap by 0.35 eV on average, and was usually too narrow.", "The remaining notes are on the crystal's structure and ground state.", "With spin–orbit coupling a gap in r²SCAN+rVV10 is usually too narrow, so it needn't be nearer the real one than the gap without."], "caution": "Some of these results are doubtful; see the notes after them.", "values": {"refractive_index_at_long_wavelengths": 3.43, "electronic_permittivity": 11.8, "refractive_index_at_589_nm": 4.36, "refractive_index_at_589_nm_by_polarisation": {"across c": 4.48, "along c": 4.14}, "birefringence_at_long_wavelengths": 0.861, "birefringence_at_589_nm": 0.342, "abbe_number": null, "onset_of_direct_absorption_at_1_per_μm_eV": 0.71, "onset_above_band_gap_eV": 0.31, "onset_of_direct_absorption_at_10_per_μm_eV": 1.69, "direct_absorption_at_589_nm_per_μm": 15, "efficiency_of_an_ideal_solar_cell_0.5_μm_thick_by_direct_absorption_percent": 8.1}, "structure": {"cell": {"a": 4.822, "c": 27.226}, "sites": [["Na", "6c", 0, 0, 0.136], ["Sr", "3a", 0, 0, 0], ["Ag", "6c", 0, 0, 0.4124], ["Sb", "6c", 0, 0, 0.2556]], "relaxed_in": "r²SCAN+rVV10", "starting_structure": "a calculated one from the Alexandria database"}, "ground_state": {"method": "r²SCAN+rVV10", "program": "dft", "energy_above_hull_meV_per_atom": 13, "magnetic_order": "none"}, "notes_on_the_results": {"notes": ["Every transition is moved up by 0.23 eV, which makes the least direct gap 0.67 eV, as in HSE06. The band gap in HSE06 is 0.39 eV, and without phonons nothing is absorbed between the two.", "The transition across r²SCAN+rVV10's least direct gap, at Γ, is allowed: its Kane energy 2|p|²/m is 8.29 eV, as a mean over polarisations (12 across c and 0.00 along c). That is summed over the 2 transitions within about 0.03 eV of the lowest.", "Some polarisation reaches 1 per μm at 0.69 eV, and at 2.07 eV all of them do, a spread of 1.37 eV. By axis, it is first reached at 0.69 eV across c and 2.07 eV along c.", "Up to 8 eV, the mean ε₂, smoothed by 0.1 eV, has peaks of 16 at 2.7 eV and 13 at 3.8 eV.", "Light of 589 nm lies above the direct gap, so the index there is the real part of a complex one, which we haven't tested and which can change fast with the wavelength. The mean index rises by 0.2930 from 656 to 486 nm, for an Abbe number of 11.5, which doesn't count, since the crystal absorbs at or near those wavelengths.", "Sunlight (AM1.5G) offers 67.0 mA/cm² above the band gap of 0.39 eV, of which a film 500 nm thick on a mirror, with no reflection at its front, absorbs 58.8 by direct transitions. With only the radiative loss of a perfect absorber with that gap, a film's efficiency would be 8.1%.", "Spin–orbit coupling, which is left out, narrows the least direct gap by 0.17 eV, and may move the onsets by as much. A solar cell's efficiency could be far from this one.", "The remaining notes are on the crystal's structure and ground state.", "In r²SCAN+rVV10, a gap as narrow as this crystal's is often half the real one, or less."]}, "run_times": {"this_property": ["HSE06 single point with band energies, 2 runs (7 atoms, 100 k-points): 15 s (bands at 1 k-point) and 30 s (bands at 3 k-points) on 16 vCPUs (Intel Xeon).", "r²SCAN+rVV10 single point with independent-particle optics (7 atoms, 242 k-points, 121-point k-mesh for the optics, 87 bands, k·p interpolation between the k-points): 48 s on 4 vCPUs (Intel Xeon).", "r²SCAN+rVV10 single point with independent-particle optics (7 atoms, 242 k-points, 1 k-point for the optics, 15 empty bands): 18 s on 4 vCPUs (AMD EPYC).", "Together these used 16 vCPU-minutes."]}}